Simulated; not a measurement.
{"formula": "C5H6N2O4", "space_group": "P-1", "property": "electric field gradients and quadrupole couplings", "method": {"name": "r²SCAN+rVV10", "program": "dft", "known_error": "In our tests on 74 crystals, 83 quadrupole couplings of various elements lay typically 10% from the measured ones, and within 25% four times in five, though small ones can be far off."}, "notes": ["The gradients are for atoms at rest. Vzz is the tensor's principal value of largest size. A coupling is the size of eQVzz/h, for the isotope's tabulated quadrupole moment Q (Stone, IAEA, INDC(NDS)-0833, 2021). A site's number counts its element's sites in the structure's order.", "Our tests had no ²H, and no ¹⁴N in a molecule. Where water or a CH₃, NH₃ or NH₄ group turns, a measured coupling is an average, and can be far smaller.", "The remaining notes are on the crystal's structure and ground state.", "In a crystal of molecules, the gap in r²SCAN+rVV10 was typically 35 to 45% narrower than by G₀W₀ in our tests."], "caution": "Some of these results are doubtful; see the notes after them.", "structure": {"cell": {"a": 3.505, "b": 9.761, "c": 10.253, "alpha": 117.59, "beta": 93.87, "gamma": 94.75}, "sites": [["C", "2i", -0.0181, 0.2541, 0.1658], ["C", "2i", 0.1078, 0.5069, 0.3213], ["C", "2i", 0.1543, 0.361, 0.3073], ["C", "2i", 0.2884, 0.177, 0.7443], ["C", "2i", 0.4371, 0.0296, 0.7382], ["H", "2i", 0.0478, 0.8711, 0.8915], ["H", "2i", 0.192, 0.4314, 0.8322], ["H", "2i", 0.1937, 0.6235, 0.4105], ["H", "2i", 0.1658, 0.9164, 0.5418], ["H", "2i", 0.314, 0.7042, 1.0025], ["H", "2i", 0.2967, 0.3333, 0.3868], ["O", "2i", 0.0713, 0.1618, 0.6363], ["O", "2i", 0.3277, 0.8992, 0.6145], ["O", "2i", 0.3584, 0.9658, 0.1593], ["O", "2i", 0.3993, 0.3023, 0.8616], ["N", "2i", 0.081, 0.5136, 0.8055], ["N", "2i", 0.1574, 0.6664, 0.8989]], "relaxed_in": "r²SCAN+rVV10", "starting_structure": "a measured one from the Crystallography Open Database"}, "values": {"sites": {"C1": {"Vzz_1e21_V_per_m2": -3.04, "asymmetry": 0.45}, "C2": {"Vzz_1e21_V_per_m2": -2.8, "asymmetry": 0.35}, "C3": {"Vzz_1e21_V_per_m2": 1.5, "asymmetry": 0.51}, "C4": {"Vzz_1e21_V_per_m2": 3.48, "asymmetry": 0.15}, "C5": {"Vzz_1e21_V_per_m2": 3.74, "asymmetry": 0.84}, "H1": {"Vzz_1e21_V_per_m2": 2.93, "asymmetry": 0.05, "isotope": "2H", "quadrupole_coupling_size_MHz": 0.202, "highest_NQR_line_MHz": 0.154}, "H2": {"Vzz_1e21_V_per_m2": 2.01, "asymmetry": 0.25, "isotope": "2H", "quadrupole_coupling_size_MHz": 0.139, "highest_NQR_line_MHz": 0.113}, "H3": {"Vzz_1e21_V_per_m2": 2.88, "asymmetry": 0.06, "isotope": "2H", "quadrupole_coupling_size_MHz": 0.199, "highest_NQR_line_MHz": 0.152}, "H4": {"Vzz_1e21_V_per_m2": 3.09, "asymmetry": 0.09, "isotope": "2H", "quadrupole_coupling_size_MHz": 0.213, "highest_NQR_line_MHz": 0.165}, "H5": {"Vzz_1e21_V_per_m2": 2.29, "asymmetry": 0.17, "isotope": "2H", "quadrupole_coupling_size_MHz": 0.158, "highest_NQR_line_MHz": 0.126}, "H6": {"Vzz_1e21_V_per_m2": 3.02, "asymmetry": 0.06, "isotope": "2H", "quadrupole_coupling_size_MHz": 0.208, "highest_NQR_line_MHz": 0.159}, "O1": {"Vzz_1e21_V_per_m2": -13.6, "asymmetry": 0.38, "isotope": "17O", "quadrupole_coupling_size_MHz": 8.4, "highest_NQR_line_MHz": 2.45}, "O2": {"Vzz_1e21_V_per_m2": 12.1, "asymmetry": 0.27, "isotope": "17O", "quadrupole_coupling_size_MHz": 7.49, "highest_NQR_line_MHz": 2.21}, "O3": {"Vzz_1e21_V_per_m2": -15.2, "asymmetry": 0.04, "isotope": "17O", "quadrupole_coupling_size_MHz": 9.39, "highest_NQR_line_MHz": 2.81}, "O4": {"Vzz_1e21_V_per_m2": -10.6, "asymmetry": 0.76, "isotope": "17O", "quadrupole_coupling_size_MHz": 6.58, "highest_NQR_line_MHz": 1.81}, "N1": {"Vzz_1e21_V_per_m2": 6.97, "asymmetry": 0.55, "Vzz_axis": "at 71° to the line to its nearest atom, an H", "isotope": "14N", "quadrupole_coupling_size_MHz": 3.45, "highest_NQR_line_MHz": 3.06}, "N2": {"Vzz_1e21_V_per_m2": 6.96, "asymmetry": 0.51, "Vzz_axis": "towards a neighbouring N", "isotope": "14N", "quadrupole_coupling_size_MHz": 3.44, "highest_NQR_line_MHz": 3.02}}}, "ground_state": {"method": "r²SCAN+rVV10", "program": "dft", "energy_above_hull_meV_per_atom": 210, "magnetic_order": "none"}, "notes_on_the_results": {"notes": ["By Löwdin's projections, N1's p orbital along the axis of Vzz holds 1.05 electrons, and the two across it 1.40 each on average; N2's p orbital along the axis of Vzz holds 1.05 electrons, and the two across it 1.39 each on average. These counts move charge from anions to cations, so they compare only between sites with like neighbours, and to about 0.03 electron. In our tests such counts followed large changes of a gradient, but not always those of about 10%.", "Where the asymmetry is near 1, Vzz's sign and axis say little.", "The remaining notes are on the crystal's structure and ground state.", "Its volume ends 8% smaller and its cell's a ends 6% shorter than in the measured structure from which it began. The calculation leaves out thermal and zero-point expansion.", "Another structure of this formula, a measured one (COD 2014996) in space group Pnma, made of separate C₅H₆O₄N₂ molecules, lies 47 meV per atom below the crystal."]}, "run_times": {"this_property": ["r²SCAN+rVV10 single point with electric field gradients (34 atoms, 144 k-points): 18 s on 16 vCPUs (AMD EPYC).", "r²SCAN+rVV10 single point (34 atoms, 144 k-points): 15 s on 16 vCPUs (AMD EPYC).", "Together these used 8.8 vCPU-minutes."]}}